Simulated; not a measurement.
{"formula": "TiPt2Zn", "space_group": "Pmmn", "property": "electric field gradients and quadrupole couplings", "method": {"name": "r²SCAN", "program": "dft", "known_error": "These runs use's own PAW data, which differ from the ground state's."}, "notes": ["The gradients are for atoms at rest. Vzz is the tensor's principal value of largest size. A coupling is the size of eQVzz/h, for the isotope's tabulated quadrupole moment Q (Stone, IAEA, INDC(NDS)-0833, 2021).", "Spin–orbit coupling is left out, which can move the gradients at and beside Pt. In our tests it moved some heavy elements' by next to nothing, and Bi's in Bi₂Se₃ by over half.", "We haven't compared a gradient at Pt with measurement, so the known error doesn't cover it."], "caution": "Some of these results are doubtful; see the notes after them.", "structure": {"origin_choice": 2, "cell": {"a": 4.541, "b": 5.55, "c": 4.673}, "sites": [["Ti", "2a", 0.25, 0.25, 0.1719], ["Pt", "4e", 0.25, 0.5001, 0.6901], ["Zn", "2b", 0.25, 0.75, 0.1909]], "relaxed_in": "r²SCAN", "starting_structure": "a calculated one from the Alexandria database"}, "values": {"sites": {"Ti": {"Vzz_1e21_V_per_m2": 0.57, "asymmetry": 0.64, "isotope": "49Ti", "quadrupole_coupling_size_MHz": 3.39, "highest_NQR_line_MHz": 0.694}, "Pt": {"Vzz_1e21_V_per_m2": 6.98, "asymmetry": 0.5, "Vzz_axis": "along its bonds to Ti and Zn"}, "Zn": {"Vzz_1e21_V_per_m2": 1.19, "asymmetry": 0.55, "isotope": "67Zn", "quadrupole_coupling_size_MHz": 3.52, "highest_NQR_line_MHz": 1.0}}}, "ground_state": {"method": "r²SCAN", "program": "dft", "energy_above_hull_meV_per_atom": 0, "magnetic_order": "none"}, "notes_on_the_results": {"notes": ["By Löwdin's projections in the DFT code, Pt's d orbitals hold 9.05 electrons, and dxy + dx²−y² − (dxz + dyz)/2 − dz² is −0.02, with z along the axis of Vzz. These counts move charge from anions to cations, so they compare only between sites with like neighbours, and to about 0.03 electron. A positive imbalance makes Vzz more positive, but uneven p orbitals, which aren't counted, often outweigh it.", "The gradient at Pt is what is left of large parts that cancel.", "At Ti and Zn, a coarser mesh of k-points may change the gradient by up to a quarter, or by 0.04 × 10²¹ V/m² where it is small."]}, "run_times": {"this_property": ["r²SCAN single point with electric field gradients (8 atoms, 3,380 k-points): 62 s on 4 vCPUs (Intel Xeon).", "r²SCAN single point with electric field gradients on a coarser k-mesh as a check (8 atoms, 1,584 k-points): 47 s on 4 vCPUs (Intel Xeon).", "r²SCAN single point (8 atoms, 784 k-points): 38 s on 4 vCPUs (AMD EPYC).", "Together these used 9.8 vCPU-minutes."]}}